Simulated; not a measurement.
{"formula": "Li3Pm2DyTe6", "space_group": "C2/m", "property": "band gap", "method": {"name": "HSE06, without phonons or spin–orbit coupling, but for the values that name the coupling", "program": "our DFT code", "known_error": "In our tests on six semiconductors with 4f electrons in the core, HSE06's gap was narrower than the measured one, mostly an edge of absorption, by 0.35 eV on average and by up to 0.6."}, "notes": ["Real 4f levels can lie within the gap, and absorb light below it.", "Coordinates of k are in the reciprocal axes of the conventional cell.", "The remaining notes are on the crystal's structure and ground state.", "Pm and Dy are calculated as trivalent, with their 4f electrons held in the core, so those moments and levels are left out. Their PAW files are pslibrary's, regenerated with an added f projector that was set by agreement with VASP.", "The ground state's values with spin–orbit coupling are our DFT code's without it, plus the changes that VASP finds in r²SCAN, since our DFT code can't add it with our PAW files that hold 4f electrons in the core."], "caution": "The crystal's structure or ground state is in some doubt; see the notes after the results.", "structure": {"cell": {"a": 7.588, "b": 13.138, "c": 7.476, "beta": 109.74}, "sites": [["Li", "2a", 0, 0, 0], ["Li", "4g", 0, 0.3328, 0], ["Pm", "4h", 0, 0.1666, 0.5], ["Dy", "2d", 0, 0.5, 0.5], ["Te", "4i", 0.259, 0, 0.758], ["Te", "8j", 0.2502, 0.1635, 0.2411]], "relaxed_in": "r²SCAN+rVV10", "starting_structure": "a calculated one from the Alexandria database"}, "values": {"band_gap_eV": 1.4, "gap_type": "indirect", "valence_top_at": "Γ", "conduction_bottom_at": "zone-boundary point k = (0, 1, 0)", "least_direct_gap_eV": 2.1, "least_direct_gap_at": "zone-boundary point k = (0.5, 0.5, −0.5)", "band_gap_with_spin_orbit_eV": 1.14, "least_direct_gap_with_spin_orbit_eV": 2.01}, "ground_state": {"method": "r²SCAN+rVV10", "program": "our DFT code", "energy_above_hull_meV_per_atom": 0, "band_gap_eV": 1.08, "band_gap_with_spin_orbit_eV": 0.83, "magnetic_order_without_4f_moments": "none"}, "notes_on_the_results": {"notes": ["The gap with spin–orbit coupling is HSE06's, less the 0.26 eV that the coupling takes from the gap in VASP's r²SCAN on this structure. That is only an estimate, and may be too wide, since VASP's band edges weren't searched for. The least direct gap with it is estimated in the same way. The coupling can't be added in our DFT code, since our PAW files with 4f electrons in the core are only scalar-relativistic.", "The remaining notes are on the crystal's structure and ground state.", "The ground state's band edges weren't searched for again with spin–orbit coupling, so its gap with that may be too wide."]}, "run_times": {"this_property": ["Our DFT code, HSE06 single point with band energies (12 atoms, 48 k-points, bands at 2 k-points): 92 s on 16 vCPUs (AMD EPYC)."]}}